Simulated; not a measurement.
{"property": "adsorption energy beyond DFT", "adsorbate": "HCl", "adsorbate_name": "hydrogen chloride", "adsorbate_formula": "HCl", "surface": "a free monolayer of h-BN", "series": ["Adsorption of the hydrides of Si, P, S and Cl on a free monolayer of h-BN, changing the element", "Adsorption of the hydrogen halides on a free monolayer of h-BN, changing the halogen", "Adsorption of chlorinating gases on a free monolayer of h-BN, changing the gas", "Adsorption of HCl on layered materials, changing the material"], "definition": "The energy of the slab with one adsorbate, less those of the relaxed clean slab and the free adsorbate, so that a negative one means binding. It has no zero-point, thermal or spin–orbit term.", "slab": "The sheet has the bulk crystal's lattice, and one atom is held so that it can't drift. Its cell has 25 B and 25 N, and one adsorbate on one side, which is 0.74 per nm².", "structures": "A value beyond DFT is from single points on r²SCAN+rVV10's lattice and structures, and not at its own minimum. The structure with the adsorbate is the lowest found in which it stays whole, from poses that learned potentials proposed. No atom of it is within bonding distance of the surface. It donates 1 hydrogen bond.", "methods": {"RPA": "Exact exchange and the RPA's correlation on PBEsol's orbitals, with PAW, cutoffs of 570 eV for the orbitals and 200 eV for the response, and the DFT code's own corrections for that cutoff and for the mesh. It takes the whole slab, without spin, in a cell 14 Å high, with the Γ point, and the free adsorbate in a box. rSE adds renormalised single excitations.", "CCSD(T)-corrected": "The slab's value in RPA+rSE, plus CCSD(T)'s less RPA+rSE's on the slab's atoms that lie round the adsorbate, which are cut alike from the clean slab. With H on their 14 cut bonds they make the cluster H14B12N12. CCSD(T) is MP2, extrapolated from triple- and quadruple-zeta sets with half of the counterpoise correction, plus its difference from MP2 in the smaller set, with frozen cores, frozen natural orbitals and a tolerance of 1 meV. The sets are correlation-consistent, with diffuse functions on Cl and N. The cluster's RPA is extrapolated like its MP2, and its functionals take the larger set.", "the functionals": "Plane-wave PAW DFT, with a dipole correction and Gaussian smearing of 0.01 eV, extrapolated to none. r²SCAN+rVV10 relaxed the slabs at a cutoff of 570 eV with the Γ point. rev-vdW-DF2, RPBE-D3, HSE06-D3 and ωB97M-V are self-consistent single points on those structures, at 510 eV (570 for ωB97M-V). D3 is the dftd3 library's, with zero damping for RPBE and Becke–Johnson damping for HSE06. The free adsorbate is in a box, at Γ. The DFT code's cutoffs are the middle of a smooth edge, and its single points have its search for lower electronic states. The slab's runs have no spin, and that with the adsorbate was tested for a magnetic state."}, "known_errors": {"beyond DFT": "This sort of face and adsorbate is unchecked against measurements. In tests of convergence alone, a finer mesh or a higher response cutoff moved the RPA by 0.01 eV (1%) on average. A larger cluster moved the corrected value by 0.01 eV (1%). It also keeps the difference between RPA+rSE in plane waves and in Gaussians, which was 0.02 eV (2%) on average and 0.09 eV at most.", "the functionals": "Against 9 measured energies of hydrocarbons, N₂ and CO on graphite or graphene, r²SCAN+rVV10 passed our check. It missed them by 0.01 eV on average (3% of their mean), and changes between like cases by 0.02 eV (7%). The other methods' errors in the energies were 6% in rev-vdW-DF2 and 6% in RPBE-D3. None of those adsorbates had Cl, so this case counts as unchecked. In 76 adsorptions of molecules on silicon and, less often, its oxide and nitride, mostly weak ones, the mean differences from our values corrected to CCSD(T) were 8% (0.05 eV) for r²SCAN+rVV10, 10% for rev-vdW-DF2, 12% for ωB97M-V, 15% for RPBE-D3 and 17% for HSE06-D3. In 70 random cases, two searches that were at least as thorough as this one differed by over 0.05 eV in five (by up to 1.2 eV, or about 50%), and in a sixth only one of them found a minimum with the molecule whole. So a lower structure is missed in a few per cent or more. In 25 cases, 1.3 to 2 times the area moved the energy by 0.02 eV on average (1%), and 0.19 at most. In 27 cases on nine crystalline faces, a slab half as thick again moved it by 0.01 eV on average (1%) and 0.08 at most, but on rutile TiO₂(110) the thickness moved it by up to 0.3 eV (12%)."}, "adsorption_energy_eV": {"CCSD(T)-corrected": -0.15, "RPA+rSE": -0.15, "RPA": -0.11, "r²SCAN+rVV10": -0.19, "rev-vdW-DF2": -0.18, "RPBE-D3": -0.21, "HSE06-D3": -0.2, "ωB97M-V": -0.17}, "agreement": "All the methods agree on the sign.", "parts_of_RPA+rSE_eV": {"without_correlation": 0.16, "RPA_correlation": -0.27, "single_excitations": -0.04}, "the_cluster": {"adsorption_energy_on_it_alone_eV": {"r²SCAN+rVV10": -0.19, "ωB97M-V": -0.16, "Hartree–Fock": 0.1, "MP2": -0.2, "RPA": -0.11, "RPA+rSE": -0.15, "CCSD(T)": -0.15}, "the_slab's_CCSD(T)_value_with_r²SCAN+rVV10_in_place_of_RPA+rSE_eV": -0.16, "whole_counterpoise_correction_of_extrapolated_MP2_eV": 0.002, "largest_T1_diagnostic": 0.014, "structure": {"about": "In Å, with z along the outward normal. The cluster's last 14 H are its caps.", "adsorbate": ["Cl 0.00 0.00 0.00", "H -0.04 0.02 -1.29"], "cluster": ["B -0.07 -1.42 -3.43", "B -1.32 0.76 -3.42", "B -2.57 2.92 -3.42", "B 1.18 -3.58 -3.42", "B 2.43 -1.41 -3.42", "B 1.19 0.76 -3.42", "B -0.07 2.92 -3.42", "B 3.68 0.76 -3.42", "B 2.43 2.92 -3.42", "B -2.57 -1.41 -3.42", "B -3.82 0.76 -3.42", "B -1.32 -3.58 -3.42", "N 1.18 -2.13 -3.43", "N -0.07 0.03 -3.39", "N -1.32 2.20 -3.42", "N 3.68 -2.13 -3.42", "N 2.43 0.04 -3.43", "N 1.18 2.20 -3.42", "N 3.68 2.20 -3.42", "N -3.82 -2.13 -3.42", "N -1.32 -2.13 -3.43", "N -2.57 0.04 -3.42", "N -3.82 2.20 -3.42", "N -0.07 -4.30 -3.42", "H -2.57 4.11 -3.42", "H 2.21 -4.17 -3.42", "H -0.07 4.11 -3.42", "H 4.71 0.16 -3.42", "H 2.43 4.11 -3.42", "H -4.85 0.16 -3.42", "H -2.35 -4.17 -3.42", "H 3.68 -3.14 -3.42", "H 4.56 -1.63 -3.42", "H 4.56 2.71 -3.42", "H -4.69 -1.63 -3.42", "H -3.82 -3.14 -3.42", "H -4.69 2.71 -3.42", "H -0.07 -5.31 -3.42"]}}, "run_times": ["r²SCAN+rVV10 and ωB97M-V on capped clusters or the free adsorbate, in a quadruple-zeta basis, in the DFT code (40 atoms): 14 s on one H200.", "r²SCAN+rVV10 and ωB97M-V on capped clusters or the free adsorbate, in a quadruple-zeta basis, in the DFT code (2 atoms): 3 s on 16 vCPUs (AMD EPYC).", "MP2 on capped clusters or the adsorbate, in triple- and quadruple-zeta bases, in the DFT code (40 atoms): 126 s on one H200.", "MP2 on capped clusters or the adsorbate, in triple- and quadruple-zeta bases, in the DFT code (2 atoms): 4 s on 16 vCPUs (AMD EPYC).", "the RPA on PBEsol's orbitals, for capped clusters or the adsorbate, in triple- and quadruple-zeta bases, in the DFT code (38 atoms): 126 s on one H200.", "the RPA on PBEsol's orbitals, for capped clusters or the adsorbate, in triple- and quadruple-zeta bases, in the DFT code (2 atoms): 3 s on 16 vCPUs (AMD EPYC).", "CCSD(T) on capped clusters or the free adsorbate, in a triple-zeta basis, in the DFT code (40 atoms): 34 s on one H200.", "CCSD(T) on capped clusters or the free adsorbate, in a triple-zeta basis, in the DFT code (2 atoms): 2 s on 16 vCPUs (AMD EPYC).", "the RPA on PBEsol's orbitals, in the DFT code, 3 runs (2 to 52 atoms): 18 to 21 s each on one H200."]}